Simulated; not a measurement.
{"material": "amorphous Zr₀.₇Sc₀.₃O₁.₈₅ on 4H-SiC", "family": "amorphous insulators on GaN and silicon carbide", "design": {"channel": "4H-SiC", "host": "Zr", "guest": "Sc", "share": 0.3, "nitrogen": 0}, "what": "one cell of amorphous Zr₀.₇Sc₀.₃O₁.₈₅", "formula": "Sc10Zr24O63", "method": "Quenched from the melt with the learned potential PET-MAD, which also gave the vibrations, and relaxed with its cell in r²SCAN (our DFT code). The gap with vibrations is from one snapshot, so its difference from the gap at rest is noisy. A gap is at Γ. It passes over one filled level for every 20 anions, and up to as many empty ones that are spread over fewer than ten atoms. The optical permittivity is from r²SCAN in VASP.", "check_against_measurements": {"summary": "Barriers for holes were compared with 18 photoemission values from three groups, mostly of simple oxides on GaN. A change of insulator within one group's values was 0.63 eV off, against 1.03 eV for predicting no change, but among the metal oxides alone it was hardly better than predicting no change. Barriers for electrons failed the same check (1.6 eV off, no better than no change), and oxynitrides, the interface's own dipole and the other properties are unchecked.", "properties": {"barrier for holes": {"bar": "missed, with an error in a change of 0.63 eV, where 0.5 was allowed and predicting no change gives 1.03", "least_change_taken_as_resolved": "0.65 eV"}}, "failed": {"barrier for electrons": "an error in a change of 1.63 eV, against a bar of 0.50 and 1.60 for predicting no change"}}, "known_limit": "Against 12 measured cases on GaN and SiC, ten of this method's conduction edges were within about 0.8 eV, as often high as low. MgO's was about 3 eV too low, and that of an oxide of Al and Ti 1.5 eV too high. So a change in the barrier for electrons between insulators was no better than predicting none.", "caveats": ["By our own rule, a cell is partly crystallised if its cations' strongest Bragg peak is over half a perfect crystal's. Glassy ones have 0.15 to 0.4 of it, and some lie between.", "The hybrid's gaps of these glasses can miss those of real films by about 2 eV either way. Silica's is 9.9 eV against a measured 8.9 (Afanas'ev and Stesmans, 2000), and MgO's barriers on GaN are 2.3 eV for holes and 0.1 for electrons, against a measured 1.2 and 2.8 (Supardan and colleagues, 2019)."], "quench_ps": 14.4, "partly_crystallised": true, "density_g_cm3": 5.397, "optical_permittivity_zz": 4.834, "gap_ev": {"r2scan": 4.124, "hse06": 5.254, "dielectric_dependent_pbe0": 5.603, "dielectric_dependent_pbe0_with_vibrations": 5.203}, "cations": {"Sc": {"anions_around": 6.7, "median_bond_angstrom": 2.133}, "Zr": {"anions_around": 7.333, "median_bond_angstrom": 2.169}}, "largest_force_left_ev_angstrom": 0.046, "structure_from_learned_potential": {"lattice_angstrom": [[10.39, 0.0, 0.0], [0.0, 10.39, 0.0], [0.0, 0.0, 10.39]], "sites_fractional": [["O", 0.7495, 0.7499, 0.25], ["O", 0.7498, 0.8191, 0.6965], ["O", 0.5225, 0.2188, 0.2313], ["O", 0.022, 0.2493, 0.4473], ["Sc", 0.1744, 0.5736, 0.3605], ["O", 0.8381, 0.5518, 0.807], ["O", 0.5298, 0.9828, 0.9811], ["Sc", 0.1627, 0.322, 0.0872], ["Zr", 0.6308, 0.11, 0.8427], ["O", 0.2692, 0.4555, 0.9747], ["O", 0.2458, 0.7082, 0.2263], ["Sc", 0.9077, 0.5556, 0.613], ["O", 0.0423, 0.2291, 0.9475], ["O", 0.2968, 0.2015, 0.9696], ["O", 0.5002, 0.2241, 0.7321], ["Sc", 0.3798, 0.3245, 0.347], ["O", 0.0684, 0.9856, 0.1793], ["O", 0.8342, 0.3672, 0.6306], ["Zr", 0.9292, 0.3542, 0.816], ["Zr", 0.8905, 0.6239, 0.3131], ["O", 0.0205, 0.2248, 0.1983], ["O", 0.7869, 0.7538, 0.9623], ["Zr", 0.3681, 0.5803, 0.1199], ["O", 0.2596, 0.1999, 0.4692], ["Zr", 0.6362, 0.8441, 0.1111], ["Zr", 0.385, 0.1195, 0.6049], ["Zr", 0.899, 0.8539, 0.8272], ["O", 0.2904, 0.7056, 0.9756], ["Sc", 0.579, 0.8615, 0.5958], ["O", 0.4978, 0.7172, 0.2109], ["O", 0.7858, 0.0053, 0.8937], ["O", 0.5425, 0.492, 0.5108], ["O", 0.7922, 0.2447, 0.9006], ["Sc", 0.6335, 0.3318, 0.6051], ["Zr", 0.1565, 0.8423, 0.5842], ["Zr", 0.6466, 0.5948, 0.8685], ["Zr", 0.1795, 0.5816, 0.8412], ["O", 0.0199, 0.2124, 0.7035], ["Zr", 0.8911, 0.3282, 0.3064], ["O", 0.9558, 0.9693, 0.6547], ["O", 0.5436, 0.7387, 0.9678], ["Zr", 0.8596, 0.8434, 0.5306], ["Zr", 0.9168, 0.6052, 0.0189], ["Zr", 0.887, 0.1236, 0.0317], ["Zr", 0.1286, 0.1076, 0.3377], ["O", 0.2644, 0.2502, 0.7272], ["O", 0.2621, 0.7073, 0.4792], ["O", 0.0234, 0.9786, 0.9334], ["O", 0.5157, 0.7068, 0.7238], ["O", 0.2638, 0.9511, 0.9169], ["O", 0.5465, 0.2382, 0.9834], ["O", 0.2245, 0.0056, 0.6693], ["O", 0.4557, 0.9826, 0.4779], ["O", 0.9864, 0.7414, 0.1503], ["O", 0.5898, 0.4406, 0.7676], ["Zr", 0.1557, 0.8511, 0.0612], ["Sc", 0.9161, 0.9011, 0.2525], ["O", 0.536, 0.9653, 0.2395], ["O", 0.2644, 0.7451, 0.7231], ["Zr", 0.4148, 0.3556, 0.8586], ["O", 0.4937, 0.975, 0.7334], ["O", 0.9995, 0.5034, 0.4366], ["O", 0.0466, 0.7268, 0.9099], ["O", 0.7162, 0.1408, 0.6644], ["O", 0.787, 0.9879, 0.143], ["O", 0.0354, 0.4716, 0.9441], ["O", 0.2793, 0.4575, 0.4811], ["O", 0.25, 0.4524, 0.2245], ["O", 0.9955, 0.7698, 0.401], ["O", 0.0738, 0.4751, 0.7003], ["O", 0.3131, 0.9387, 0.1588], ["O", 0.506, 0.488, 0.9915], ["O", 0.272, 0.1982, 0.2199], ["O", 0.2109, 0.9404, 0.4112], ["O", 0.7408, 0.5125, 0.034], ["O", 0.3362, 0.5008, 0.7446], ["Sc", 0.1518, 0.3329, 0.5822], ["Zr", 0.4203, 0.102, 0.1063], ["O", 0.5023, 0.7375, 0.4632], ["O", 0.7832, 0.6526, 0.4894], ["O", 0.4967, 0.4696, 0.2445], ["Zr", 0.8855, 0.1465, 0.5675], ["O", 0.5055, 0.2315, 0.4832], ["Zr", 0.1652, 0.1084, 0.8386], ["Zr", 0.4121, 0.832, 0.8567], ["Zr", 0.4005, 0.6007, 0.588], ["Sc", 0.6051, 0.6038, 0.3583], ["O", 0.9703, 0.4931, 0.1886], ["O", 0.7098, 0.9465, 0.4686], ["O", 0.7841, 0.2574, 0.1521], ["O", 0.7638, 0.2218, 0.4196], ["Sc", 0.607, 0.0953, 0.3774], ["O", 0.9977, 0.735, 0.6552], ["O", 0.9486, 0.0175, 0.4122], ["Zr", 0.6274, 0.3739, 0.1232], ["Zr", 0.376, 0.8479, 0.328], ["O", 0.7459, 0.4725, 0.2992]]}, "structure_after_r2scan": {"lattice_angstrom": [[10.449, -0.204, -0.177], [-0.204, 10.34, 0.012], [-0.177, 0.012, 10.392]], "sites_fractional": [["O", 0.7507, 0.7577, 0.2576], ["O", 0.7474, 0.8041, 0.6911], ["O", 0.523, 0.2222, 0.2348], ["O", 0.0217, 0.2509, 0.4472], ["Sc", 0.1702, 0.5671, 0.3507], ["O", 0.8427, 0.5474, 0.8085], ["O", 0.5258, 0.9858, 0.9847], ["Sc", 0.1705, 0.3139, 0.0847], ["Zr", 0.6317, 0.1132, 0.845], ["O", 0.2729, 0.4502, 0.9732], ["O", 0.2437, 0.7045, 0.2208], ["Sc", 0.9072, 0.5559, 0.6124], ["O", 0.0457, 0.2265, 0.9442], ["O", 0.297, 0.1979, 0.9717], ["O", 0.4982, 0.2247, 0.735], ["Sc", 0.3831, 0.3267, 0.35], ["O", 0.0736, 0.9856, 0.1769], ["O", 0.8313, 0.3675, 0.6291], ["Zr", 0.9328, 0.353, 0.8132], ["Zr", 0.8879, 0.6236, 0.3089], ["O", 0.0202, 0.2245, 0.1965], ["O", 0.7936, 0.7482, 0.9557], ["Zr", 0.3714, 0.5792, 0.1202], ["O", 0.2585, 0.2013, 0.4726], ["Zr", 0.6339, 0.852, 0.1192], ["Zr", 0.3827, 0.1164, 0.6058], ["Zr", 0.898, 0.8533, 0.8247], ["O", 0.2961, 0.704, 0.975], ["Sc", 0.5793, 0.8647, 0.6019], ["O", 0.4972, 0.719, 0.2147], ["O", 0.7806, 0.0023, 0.8908], ["O", 0.5365, 0.4918, 0.512], ["O", 0.7954, 0.2459, 0.9005], ["Sc", 0.6301, 0.3365, 0.6138], ["Zr", 0.1562, 0.8347, 0.5733], ["Zr", 0.6493, 0.6029, 0.8724], ["Zr", 0.1834, 0.581, 0.8412], ["O", 0.0185, 0.213, 0.7005], ["Zr", 0.8951, 0.3284, 0.3039], ["O", 0.9379, 0.9745, 0.6572], ["O", 0.5494, 0.744, 0.9705], ["Zr", 0.855, 0.8426, 0.5264], ["Zr", 0.9225, 0.6011, 0.0133], ["Zr", 0.8893, 0.1268, 0.0328], ["Zr", 0.1276, 0.1089, 0.34], ["O", 0.2652, 0.2463, 0.729], ["O", 0.2643, 0.7069, 0.4725], ["O", 0.0215, 0.978, 0.9333], ["O", 0.5099, 0.7099, 0.7284], ["O", 0.2606, 0.9474, 0.9132], ["O", 0.5486, 0.2415, 0.9851], ["O", 0.2175, 0.0022, 0.6642], ["O", 0.4536, 0.9817, 0.4804], ["O", 0.9843, 0.7407, 0.15], ["O", 0.5877, 0.4464, 0.7698], ["Zr", 0.1559, 0.8493, 0.0611], ["Sc", 0.9224, 0.8993, 0.2493], ["O", 0.5399, 0.9678, 0.2441], ["O", 0.2611, 0.7409, 0.7189], ["Zr", 0.4156, 0.3564, 0.8594], ["O", 0.4928, 0.9754, 0.735], ["O", 0.9947, 0.5061, 0.4354], ["O", 0.052, 0.726, 0.9089], ["O", 0.7098, 0.1469, 0.6647], ["O", 0.7917, 0.988, 0.1417], ["O", 0.0407, 0.4696, 0.9465], ["O", 0.2749, 0.4576, 0.4785], ["O", 0.2505, 0.4492, 0.2224], ["O", 0.9958, 0.7713, 0.4041], ["O", 0.0734, 0.4761, 0.6983], ["O", 0.3166, 0.9368, 0.1584], ["O", 0.5085, 0.4929, 0.9945], ["O", 0.2742, 0.1963, 0.2227], ["O", 0.212, 0.94, 0.4052], ["O", 0.7441, 0.5147, 0.035], ["O", 0.3339, 0.4987, 0.7436], ["Sc", 0.1537, 0.3317, 0.5858], ["Zr", 0.4209, 0.1036, 0.1066], ["O", 0.5056, 0.7376, 0.4657], ["O", 0.7826, 0.647, 0.4851], ["O", 0.4966, 0.4704, 0.246], ["Zr", 0.877, 0.1452, 0.5647], ["O", 0.5047, 0.2327, 0.4868], ["Zr", 0.1617, 0.1032, 0.8355], ["Zr", 0.4119, 0.8332, 0.8595], ["Zr", 0.3983, 0.6005, 0.5874], ["Sc", 0.606, 0.6047, 0.3645], ["O", 0.9727, 0.4958, 0.192], ["O", 0.7104, 0.9576, 0.4808], ["O", 0.7847, 0.2592, 0.1476], ["O", 0.7658, 0.2184, 0.4112], ["Sc", 0.6044, 0.0993, 0.3833], ["O", 0.9941, 0.7418, 0.6534], ["O", 0.95, 0.0143, 0.4107], ["Zr", 0.6296, 0.3777, 0.1272], ["Zr", 0.3755, 0.8463, 0.3295], ["O", 0.7443, 0.4705, 0.2966]]}, "run_times": ["r²SCAN and HSE06 on the channel's crystal in our DFT code (8 atoms): 8 s on 16 vCPUs (Intel Xeon).", "melt, quench and vibrations of the glass with PET-MAD, 6 runs (97 atoms): 780 to 2,124 s each on 4 vCPUs (AMD EPYC, Intel Xeon).", "r²SCAN relaxation of the glass in our DFT code, 6 runs (97 atoms): 97 to 454 s each on 16 vCPUs (Intel Xeon).", "levels of the glass in our DFT code, once with HSE06 and twice with dielectric-dependent PBE0, 6 runs (97 atoms): 196 to 343 s each on 16 vCPUs (AMD EPYC, Intel Xeon).", "melt and quench of the insulator on the channel with PET-MAD, 10 runs (274 atoms): 585 to 1,461 s each on 16 vCPUs (AMD EPYC, Intel Xeon).", "r²SCAN relaxation of the stack in our DFT code, 10 runs (370 atoms): 207 to 646 s each on 16 vCPUs (AMD EPYC, Intel Xeon)."]}